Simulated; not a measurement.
{"formula": "Ti6NiGa2", "space_group": "P-62m", "property": "orbital make-up of the electronic states", "method": {"name": "r²SCAN, with Löwdin's projections of the states", "program": "our DFT code", "known_error": "In our tests on 61 crystals, our DFT code and VASP agreed within 0.05 eV on a centre and 1 point on a share nine times in ten, but another choice of orbitals often changes a share by 10 to 60% of itself, and typically moves a centre by 0.1 eV, or by 0.3 for an early metal's d and 0.7 for a metal's p."}, "notes": ["Our DFT code projects the states on free atoms' orbitals, made orthogonal by Löwdin's method, and our own script averages over energy, so counts and shares are approximate.", "A shell's centre is the mean energy of the middle 80% of its filled states, over all its element's atoms, and its marks are the means around their 10% and 90% points. Its count includes its share of the bonds, so a formally empty shell has one too.", "Energies are from the Fermi level, and states are counted down to −12 eV, or −17 for Ti 3d, Ga 4s and Ga 4p. A shell may have gaps between its marks, so its centre is a mean and needn't be a level. Weight in a distant band can pull a mark far out, and the centre too.", "Densities of states are of both spins, and are converged to about 5%, except beside narrow peaks and in dips. Those at the Fermi level are averaged over about 0.1 eV, so beside a steep edge they take in its tail.", "The rest of the states lies in shells that aren't named, such as most elements' outer s, or in no orbital, as between the atoms. Most metals' empty p shells aren't projected on, so their neighbours' counts and shares take in part of that weight.", "The remaining notes are on the crystal's structure and ground state.", "r²SCAN can give a metal moments that are too large, or that the real one lacks, and can choose the wrong order."], "structure": {"cell": {"a": 7.301, "c": 3.116}, "sites": [["Ti", "3f", 0.3972, 0, 0], ["Ti", "3g", 0.7441, 0, 0.5], ["Ni", "1a", 0, 0, 0], ["Ga", "2d", "1/3", "2/3", 0.5]], "relaxed_in": "r²SCAN", "starting_structure": "a calculated one from the Alexandria database"}, "values": {"filled_shells": {"Ti 3d": {"electrons_per_atom": 2.9, "centre_eV": -1.26, "lower_mark_eV": -3.5, "upper_mark_eV": -0.2}, "Ni 3d": {"electrons_per_atom": 8.7, "centre_eV": -2.87, "lower_mark_eV": -3.4, "upper_mark_eV": -1.8}, "Ga 4s": {"electrons_per_atom": 1.2, "centre_eV": -6.49, "lower_mark_eV": -8.1, "upper_mark_eV": -3.1}, "Ga 4p": {"electrons_per_atom": 2.7, "centre_eV": -2.27, "lower_mark_eV": -5.0, "upper_mark_eV": -0.7}}, "states_at_the_fermi_level_per_eV_per_atom": 0.55, "mean_states_per_eV_per_atom_in_ranges_from_the_fermi_level": {"−1.5 to 0 eV": 1.14, "−0.3 to 0 eV": 1.16, "0 to 0.3 eV": 0.5, "0 to 1.5 eV": 0.98}, "shares_at_the_fermi_level_percent": {"Ti 3d": 77, "Ga 4p": 6, "Ni 3d": 4, "the rest": 12}, "states_at_the_fermi_level_per_eV_per_atom_of_its_element": {"Ti 3d": 0.64, "Ni 3d": 0.2, "Ga 4s": 0.007, "Ga 4p": 0.15}}, "ground_state": {"method": "r²SCAN", "program": "our DFT code", "energy_above_hull_meV_per_atom": 0, "magnetic_order": "antiferromagnetic"}, "notes_on_the_results": {"notes": ["Within 1.5 eV of the Fermi level the density of states, per eV and atom and averaged over about 0.1 eV, is highest (1.64) at −0.45 eV. It stays above half of that from −1.13 to −0.08 eV. Within 1.5 eV of the Fermi level it is lowest (0.51) at +0.05 eV."]}, "run_times": {"this_property": ["Our DFT code, r²SCAN single point with density of states (18 atoms, 7×7×7 k-mesh, 12×12×12 k-mesh for the density of states, spin-polarised): 3.5 min on 16 vCPUs (AMD EPYC)."]}}